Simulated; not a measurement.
{"material": "amorphous Hf₇₃Lu₂₇ oxide", "nominal_atomic_percent": {"Hf": 25.48, "Lu": 9.42, "O": 65.1}, "how_its_cells_were_made": "The learned potential PET-MAD-S 1.6 cooled 6 melts of about 102 atoms (starting temperature 4200 to 4500 K) at 93 to 99 K/ps, with its pressure corrected to DFT's, to 45% of their starting temperature, and then to 300 K in a few ps. VASP, in r²SCAN+rVV10 without spin, then relaxed each glass's atoms and volume at 0 K. Springs kept the hot anions from pairing. So fast a quench leaves more disorder than a real glass has, and the composition may really crystallise or unmix.", "cell": "Number 1 of 6. One cell's values scatter about the glass's.", "atoms_in_the_cell": {"Hf": 26, "Lu": 10, "O": 67}, "structure": {"method": "A learned potential's quench, last relaxed in r²SCAN+rVV10 by our DFT code.", "cubic_cell_side_angstrom": 11.002, "positions_angstrom": {"Hf": [[9.54, 8.31, 6.21], [4.05, 9.13, 3.44], [9.76, 10.77, 1.59], [9.48, 7.7, 0.94], [10.34, 1.74, 8.14], [4.18, 5.95, 3.74], [2.89, 1.72, 9.09], [7.09, 10.41, 3.37], [3.44, 7.83, 8.69], [3.91, 2.76, 1.97], [5.55, 7.46, 0.96], [7.63, 5.3, 1.49], [8.37, 9.72, 9.12], [2.24, 10.72, 1.34], [9.02, 4.04, 9.71], [10.09, 6.82, 9.09], [6.01, 9.02, 6.21], [0.8, 8.9, 3.91], [6.41, 3.26, 4.67], [2.05, 4.72, 10.16], [9.14, 4.96, 6.4], [0.44, 2.39, 1.06], [4.32, 1.03, 5.5], [5.72, 3.73, 10.2], [1.09, 2.86, 4.87], [1.92, 7.4, 0.96]], "Lu": [[0.18, 5.59, 3.1], [7.55, 7.39, 3.66], [1.51, 10.85, 6.46], [6.6, 6.82, 8.89], [0.69, 9.77, 9.67], [5.33, 0.21, 0.07], [6.63, 1.37, 8.0], [1.33, 6.08, 6.02], [4.12, 4.48, 7.01], [7.59, 2.14, 1.9]], "O": [[2.9, 6.34, 7.44], [5.21, 4.89, 5.11], [5.14, 7.84, 7.57], [0.15, 7.7, 10.57], [8.44, 5.66, 8.37], [1.6, 2.77, 10.5], [3.24, 0.93, 7.27], [5.06, 7.78, 4.7], [2.28, 8.98, 2.44], [5.26, 10.43, 4.48], [3.47, 4.41, 2.84], [2.21, 1.73, 1.91], [10.17, 8.9, 8.22], [2.24, 9.16, 10.96], [7.72, 9.2, 4.96], [10.51, 6.65, 7.12], [7.66, 8.65, 7.48], [7.33, 3.94, 3.0], [6.02, 6.09, 2.67], [4.18, 10.67, 1.98], [0.98, 0.67, 8.61], [10.09, 2.44, 10.16], [9.26, 5.71, 0.06], [8.37, 7.8, 9.9], [0.21, 7.66, 2.13], [4.77, 2.21, 3.79], [0.22, 5.16, 9.39], [2.34, 4.14, 5.7], [6.75, 10.75, 9.58], [2.85, 3.66, 8.53], [0.49, 3.4, 2.94], [7.89, 3.58, 5.89], [5.61, 2.14, 0.97], [9.13, 6.13, 2.64], [4.99, 1.93, 9.34], [0.17, 1.72, 6.27], [5.13, 8.21, 10.18], [2.83, 6.63, 10.22], [7.27, 1.32, 3.94], [5.97, 8.89, 2.49], [9.57, 9.75, 10.87], [3.91, 3.92, 0.17], [7.36, 3.1, 8.99], [8.92, 9.18, 2.64], [8.81, 0.49, 8.05], [2.19, 6.62, 4.11], [8.27, 6.65, 5.57], [9.84, 3.6, 7.8], [10.78, 4.63, 5.2], [7.52, 0.05, 1.49], [2.39, 1.29, 4.86], [3.83, 7.25, 1.99], [10.81, 9.75, 5.57], [7.67, 3.65, 0.33], [0.37, 10.54, 2.79], [2.12, 9.15, 8.09], [5.38, 2.49, 6.4], [5.42, 5.01, 8.63], [5.61, 10.81, 6.86], [7.55, 7.44, 1.29], [0.47, 0.39, 0.41], [10.75, 7.37, 4.73], [9.65, 1.74, 1.81], [3.25, 0.47, 10.64], [6.21, 5.74, 10.97], [2.55, 9.53, 4.91], [1.32, 5.4, 1.06]]}}, "density": {"method": "The volume that VASP's r²SCAN+rVV10 gave after the learned potential's quench.", "known_error": "It was 4% from the measured density (root mean square) in 45 oxide glasses and dense films.", "g_per_cm3": 9.31}, "thermal_conductivity": {"method": "Calculated by the harmonic theory of Allen and Feldman, in r²SCAN+rVV10 without spin, by our plane-wave PAW DFT code. That relaxed the cell's atoms again at its volume, to 0.003 eV/Å, and found its force constants by perturbation theory, at 500 eV and Γ. They were interpolated to 4×4×4 wavevectors, with the long-ranged forces of the Born charges. A mode's diffusivity sums its couplings to the others by the heat flux, and we gave that sum's delta function a Gaussian's standard deviation of 1.1 meV, which is four spacings of the lower half of the modes. The modes have Bose–Einstein statistics, and the structure is frozen at every temperature. Anharmonicity, the long free paths of sound waves, any electrons' heat and a film's interfaces are left out.", "known_error": "It usually reads low, and it failed its check on films. For about 55 bulk oxide glasses at room temperature, it gave a median 0.8 of the measured value, and 0.65 to 1.1 for eight in ten. About a quarter of those were measured as diffusivities, which we multiplied by our own heat capacities. For 19 oxide and nitride films the median was 0.8 too, but that range was 0.5 to 1.6, and it predicted the changes between one laboratory's films no better than assuming none. In–Zn and In–Ga–Zn oxides read 0.45 to 0.75, and no oxide of Hf or Zr could be checked. Other temperatures are nearly unchecked, and the cold values can be much lower still, as Si₃N₄'s was at 100 K.", "at_300_k_w_per_m_k": 0.797, "along_x_y_and_z_at_300_k_w_per_m_k": [0.793, 0.796, 0.801], "by_temperature_w_per_m_k": {"100 K": 0.392, "150 K": 0.54, "200 K": 0.655, "250 K": 0.738, "300 K": 0.797, "400 K": 0.871, "500 K": 0.912, "600 K": 0.936}}, "dielectric_response": {"method": "Perturbation theory in r²SCAN+rVV10 by our DFT code, on a shifted 2×2×2 mesh, with the ions' part from the harmonic modes at Γ. One soft mode can dominate that part in a cell.", "known_error": "These weren't themselves checked against measurements. In 356 oxide cells both constants were a median 2% above those of a method in VASP, whose static constant erred by about 25% against measured oxides. That one was 1.6 to 1.8 times too high for five of nine films with much La or Zr, and only 0.4 to 0.6 of the four highest measured constants, those of Nb₂O₅, SrTa₂O₆, LaLuO₃ and a bismuth borate.", "electronic_dielectric_constant": 4.2, "static_dielectric_constant": 17.0, "mean_born_charges_e": {"Hf": 4.88, "Lu": 3.76, "O": -2.46}}, "run_times": ["r²SCAN+rVV10 relaxation, perturbation theory with a field and Allen–Feldman sums in our DFT code (103 atoms): 1,008 s on 16 vCPUs (AMD EPYC)."]}